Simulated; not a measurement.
{"formula": "PuIr3B2", "space_group": "P6/mmm", "property": "electric field gradients and quadrupole couplings", "method": {"name": "r²SCAN", "program": "dft", "known_error": "These runs use the DFT code's usual PAW data, as the ground state did."}, "notes": ["The gradients are for atoms at rest. Vzz is the tensor's principal value of largest size. A coupling is the size of eQVzz/h, for the isotope's tabulated quadrupole moment Q (Stone, IAEA, INDC(NDS)-0833, 2021).", "Spin–orbit coupling is left out, which can move the gradients at and beside Pu and Ir. In our tests it moved some heavy elements' by next to nothing, and Bi's in Bi₂Se₃ by over half.", "The remaining notes are on the crystal's structure and ground state.", "A partly filled 5f shell has several states in r²SCAN, and a calculation can end in one that is up to 0.1 eV per atom above the lowest, with another gap and another ranking of the magnetic orders. In our tests, r²SCAN's volumes for metals with moments on plutonium ran from 6% too small to 10% too large.", "The ground state's moments on plutonium are the spins alone, without the orbital moments that spin–orbit coupling brings. The real moments on plutonium, and their order, may be quite different, and in many such metals they vanish.", "DFT can miss strong correlation in the 5f bands of plutonium, so the real states at the Fermi level may be quite different.", "r²SCAN can give a metal moments that are too large, or that the real one lacks, and can choose the wrong order."], "caution": "Some of these results are doubtful; see the notes after them.", "structure": {"cell": {"a": 5.68, "c": 2.893}, "sites": [["Pu", "1a", 0, 0, 0], ["Ir", "3g", 0.5, 0, 0.5], ["B", "2c", "1/3", "2/3", 0]], "relaxed_in": "r²SCAN", "starting_structure": "a calculated one from the Materials Project"}, "values": {"sites": {"Pu": {"Vzz_1e21_V_per_m2": null}, "Ir": {"Vzz_1e21_V_per_m2": -4.27, "asymmetry": 0.7, "Vzz_axis": "along c", "isotope": "191Ir", "quadrupole_coupling_size_MHz": 84.2, "highest_NQR_line_MHz": 45.5}, "B": {"Vzz_1e21_V_per_m2": 0.21, "asymmetry": 0.02, "isotope": "11B", "quadrupole_coupling_size_MHz": 0.202, "highest_NQR_line_MHz": 0.101}}}, "ground_state": {"method": "r²SCAN", "program": "dft", "energy_above_hull_meV_per_atom": 0, "magnetic_order": "antiferromagnetic"}, "notes_on_the_results": {"notes": ["In 10²¹ V/m², Vzz comes out as +51.4 (asymmetry 0.01) at Pu. That isn't given as a value, since the f shell may be partly filled, and this calculation can't be relied on for which of its orbitals are filled.", "At Ir, a coarser mesh of k-points changes the gradient by 8%.", "By Löwdin's projections in the DFT code, Ir's d orbitals hold 7.81 electrons, and dxy + dx²−y² − (dxz + dyz)/2 − dz² is +0.12, with z along the axis of Vzz. These counts move charge from anions to cations, so they compare only between sites with like neighbours, and to about 0.03 electron. A positive imbalance makes Vzz more positive, but uneven p orbitals, which aren't counted, often outweigh it.", "The gradient at Ir is less sure than the known error says.", "At B, a coarser mesh of k-points may change the gradient by up to a quarter, or by 0.04 × 10²¹ V/m² where it is small.", "The gradients are those of the magnetic state, whose order, uneven filling of the orbitals or slight distortion can give a site a gradient or an asymmetry that the structure's symmetry forbids. Where it makes a site's atoms differ, the largest is given. Vzz runs from −4.27 to −3.12 at Ir. An NQR line leaves out the hyperfine field of that order, which would split it.", "The remaining notes are on the crystal's structure and ground state.", "Spin–orbit coupling takes the ground state's density of states at the Fermi level from 0.32 to 0.66 per eV per atom. So large a change may come from a sharp peak, and is then unreliable."]}, "run_times": {"this_property": ["r²SCAN single point with electric field gradients (12 atoms, 1,190 k-points, spin-polarised): 65 s on 16 vCPUs (Intel Xeon).", "r²SCAN single point with electric field gradients on a coarser k-mesh as a check (12 atoms, 560 k-points, spin-polarised): 3.4 min on 4 vCPUs (Intel Xeon).", "r²SCAN single point (12 atoms, 1,224 k-points, spin-polarised): 84 s on 16 vCPUs (AMD EPYC).", "Together these used 53 vCPU-minutes."]}}